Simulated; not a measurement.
{"material": "amorphous Hf₀.₇Pr₀.₃O₁.₃₅N₀.₃₄ on GaN", "family": "amorphous insulators on GaN and silicon carbide", "design": {"channel": "GaN", "host": "Hf", "guest": "Pr", "share": 0.3, "nitrogen": 0.2}, "what": "one cell of amorphous Hf₀.₇Pr₀.₃O₁.₃₅N₀.₃₄", "formula": "Hf26Pr11N13O49", "method": "Quenched from the melt with the learned potential PET-MAD, which also gave the vibrations, and relaxed with its cell in r²SCAN (our DFT code). The gap with vibrations is from one snapshot, so its difference from the gap at rest is noisy. A gap is at Γ. It passes over one filled level for every 20 anions, and up to as many empty ones that are spread over fewer than ten atoms. The optical permittivity is from r²SCAN in VASP.", "check_against_measurements": {"summary": "Barriers for holes were compared with 18 photoemission values from three groups, mostly of simple oxides on GaN. A change of insulator within one group's values was 0.63 eV off, against 1.03 eV for predicting no change, but among the metal oxides alone it was hardly better than predicting no change. Barriers for electrons failed the same check (1.6 eV off, no better than no change), and oxynitrides, the interface's own dipole and the other properties are unchecked.", "properties": {"barrier for holes": {"bar": "missed, with an error in a change of 0.63 eV, where 0.5 was allowed and predicting no change gives 1.03", "least_change_taken_as_resolved": "0.65 eV"}}, "failed": {"barrier for electrons": "an error in a change of 1.63 eV, against a bar of 0.50 and 1.60 for predicting no change"}}, "known_limit": "Against 12 measured cases on GaN and SiC, ten of this method's conduction edges were within about 0.8 eV, as often high as low. MgO's was about 3 eV too low, and that of an oxide of Al and Ti 1.5 eV too high. So a change in the barrier for electrons between insulators was no better than predicting none. Where our DFT code holds a lanthanide's 4f shell in the core, it uses pslibrary's PAW files with an added f projector. That projector was set by agreement with VASP, so a repeat in VASP isn't wholly independent.", "caveats": ["The learned potential treated Pr as La. DFT has Pr with its 4f shell in the core, so the edges leave out any 4f levels.", "By our own rule, a cell is partly crystallised if its cations' strongest Bragg peak is over half a perfect crystal's. Glassy ones have 0.15 to 0.4 of it, and some lie between.", "The hybrid's gaps of these glasses can miss those of real films by about 2 eV either way. Silica's is 9.9 eV against a measured 8.9 (Afanas'ev and Stesmans, 2000), and MgO's barriers on GaN are 2.3 eV for holes and 0.1 for electrons, against a measured 1.2 and 2.8 (Supardan and colleagues, 2019)."], "quench_ps": 14.1, "partly_crystallised": false, "density_g_cm3": 8.436, "optical_permittivity_zz": 4.715, "gap_ev": {"r2scan": 3.283, "hse06": 4.111, "dielectric_dependent_pbe0": 4.544, "dielectric_dependent_pbe0_with_vibrations": 4.513}, "cations": {"Hf": {"anions_around": 5.923, "median_bond_angstrom": 2.108}, "Pr": {"anions_around": 7.182, "median_bond_angstrom": 2.528}}, "largest_force_left_ev_angstrom": 0.057, "structure_from_learned_potential": {"lattice_angstrom": [[11.231, 0.0, 0.0], [0.0, 11.231, 0.0], [0.0, 0.0, 11.231]], "sites_fractional": [["O", 0.9023, 0.7912, 0.2343], ["Hf", 0.2793, 0.1515, 0.8033], ["Hf", 0.3162, 0.9375, 0.9883], ["O", 0.3676, 0.521, 0.9127], ["N", 0.585, 0.8417, 0.657], ["O", 0.7184, 0.6102, 0.1118], ["O", 0.4215, 0.8353, 0.873], ["Hf", 0.5056, 0.9776, 0.7512], ["O", 0.2413, 0.0904, 0.0592], ["O", 0.2423, 0.4015, 0.1921], ["Hf", 0.9598, 0.7696, 0.403], ["O", 0.1473, 0.8006, 0.3615], ["O", 0.8701, 0.0803, 0.2547], ["O", 0.925, 0.0877, 0.8489], ["N", 0.0195, 0.3886, 0.6509], ["Hf", 0.4899, 0.7911, 0.5088], ["O", 0.801, 0.1174, 0.5534], ["O", 0.0728, 0.7394, 0.8086], ["Hf", 0.6864, 0.2363, 0.6283], ["O", 0.8228, 0.2645, 0.7469], ["O", 0.8612, 0.5722, 0.7852], ["Hf", 0.5974, 0.2937, 0.2947], ["O", 0.3733, 0.2859, 0.8953], ["O", 0.6599, 0.8557, 0.1745], ["Pr", 0.6803, 0.6632, 0.3068], ["O", 0.0403, 0.0608, 0.6245], ["O", 0.8243, 0.6624, 0.4582], ["N", 0.566, 0.4704, 0.3434], ["Hf", 0.4031, 0.4903, 0.2616], ["Pr", 0.2301, 0.1948, 0.2619], ["Hf", 0.0208, 0.8918, 0.7161], ["Pr", 0.5155, 0.1617, 0.0447], ["N", 0.2813, 0.5835, 0.3677], ["O", 0.1265, 0.3564, 0.4056], ["O", 0.7262, 0.3168, 0.1805], ["O", 0.8765, 0.9239, 0.451], ["O", 0.6169, 0.5487, 0.8843], ["Hf", 0.5353, 0.4547, 0.5295], ["O", 0.478, 0.5301, 0.6922], ["O", 0.5829, 0.0795, 0.6048], ["O", 0.5223, 0.298, 0.6909], ["Pr", 0.213, 0.3946, 0.9831], ["Hf", 0.5351, 0.946, 0.2726], ["O", 0.4216, 0.0628, 0.8942], ["Pr", 0.7881, 0.4828, 0.9822], ["Hf", 0.934, 0.0946, 0.4266], ["Hf", 0.7943, 0.9332, 0.8768], ["O", 0.102, 0.0819, 0.3775], ["Hf", 0.4166, 0.191, 0.5612], ["Pr", 0.6978, 0.6651, 0.7104], ["O", 0.8873, 0.2664, 0.3837], ["Hf", 0.1175, 0.4975, 0.2858], ["O", 0.0627, 0.5224, 0.9253], ["N", 0.1169, 0.2259, 0.8702], ["Hf", 0.0344, 0.5541, 0.7569], ["Pr", 0.8945, 0.4477, 0.4858], ["O", 0.7074, 0.4197, 0.5864], ["N", 0.4309, 0.644, 0.1789], ["O", 0.8815, 0.2896, 0.0081], ["N", 0.9359, 0.9223, 0.0137], ["Hf", 0.7753, 0.1946, 0.9076], ["Hf", 0.1983, 0.6758, 0.5035], ["O", 0.6687, 0.0586, 0.8151], ["Pr", 0.5557, 0.7135, 0.0199], ["N", 0.3218, 0.7809, 0.5815], ["Hf", 0.0649, 0.0905, 0.9842], ["O", 0.3581, 0.1137, 0.4118], ["Hf", 0.1977, 0.3915, 0.5658], ["Hf", 0.0115, 0.2168, 0.7231], ["O", 0.059, 0.8029, 0.5691], ["Hf", 0.8235, 0.9403, 0.157], ["Hf", 0.2819, 0.7366, 0.2391], ["Hf", 0.7192, 0.9475, 0.5639], ["N", 0.24, 0.2406, 0.6494], ["O", 0.5779, 0.1138, 0.2487], ["N", 0.8444, 0.8785, 0.708], ["O", 0.5834, 0.2634, 0.4726], ["Hf", 0.496, 0.418, 0.8357], ["O", 0.1417, 0.6289, 0.1684], ["N", 0.3614, 0.0436, 0.6658], ["Pr", 0.3308, 0.6737, 0.7668], ["N", 0.6257, 0.8847, 0.4185], ["N", 0.1921, 0.561, 0.6479], ["O", 0.4464, 0.9506, 0.1089], ["O", 0.7065, 0.7872, 0.8993], ["Hf", 0.8989, 0.2708, 0.1968], ["O", 0.9606, 0.4372, 0.2178], ["O", 0.7369, 0.0599, 0.0303], ["O", 0.2221, 0.8195, 0.0812], ["O", 0.0388, 0.5952, 0.422], ["Pr", 0.0372, 0.7333, 0.0284], ["O", 0.0523, 0.1939, 0.1348], ["O", 0.1711, 0.9839, 0.8617], ["Pr", 0.2289, 0.9709, 0.5048], ["O", 0.3908, 0.8541, 0.344], ["O", 0.571, 0.6366, 0.5082], ["O", 0.4529, 0.312, 0.191], ["O", 0.3749, 0.3707, 0.4966], ["O", 0.6331, 0.3077, 0.9243]]}, "structure_after_r2scan": {"lattice_angstrom": [[11.023, 0.243, -0.041], [0.243, 10.991, -0.358], [-0.041, -0.358, 11.645]], "sites_fractional": [["O", 0.8417, 0.7928, 0.2679], ["Hf", 0.2997, 0.1671, 0.7917], ["Hf", 0.307, 0.9655, 0.0076], ["O", 0.3926, 0.5382, 0.9157], ["N", 0.5776, 0.8301, 0.6517], ["O", 0.6984, 0.5991, 0.1138], ["O", 0.3927, 0.8387, 0.891], ["Hf", 0.5132, 0.9457, 0.7869], ["O", 0.245, 0.1553, 0.0284], ["O", 0.2438, 0.3944, 0.19], ["Hf", 0.9411, 0.7742, 0.4088], ["O", 0.1275, 0.8073, 0.3745], ["O", 0.873, 0.0625, 0.2355], ["O", 0.923, 0.0423, 0.8648], ["N", 0.0282, 0.3999, 0.6401], ["Hf", 0.4695, 0.7996, 0.512], ["O", 0.8943, 0.2154, 0.5417], ["O", 0.094, 0.7425, 0.8015], ["Hf", 0.7223, 0.2427, 0.6157], ["O", 0.8403, 0.2496, 0.7552], ["O", 0.875, 0.5771, 0.8104], ["Hf", 0.6333, 0.2839, 0.2995], ["O", 0.3859, 0.303, 0.8672], ["O", 0.6044, 0.8532, 0.1735], ["Pr", 0.6578, 0.6737, 0.3049], ["O", 0.0703, 0.0397, 0.652], ["O", 0.7948, 0.7121, 0.492], ["N", 0.5843, 0.4619, 0.3472], ["Hf", 0.4063, 0.4783, 0.2784], ["Pr", 0.2434, 0.1861, 0.244], ["Hf", 0.0095, 0.884, 0.7215], ["Pr", 0.5363, 0.1669, 0.0595], ["N", 0.2637, 0.5791, 0.3667], ["O", 0.1135, 0.3611, 0.397], ["O", 0.7125, 0.2948, 0.1417], ["O", 0.8818, 0.9496, 0.4673], ["O", 0.638, 0.5471, 0.8805], ["Hf", 0.5463, 0.4549, 0.5256], ["O", 0.4971, 0.5398, 0.6928], ["O", 0.6823, 0.0747, 0.5914], ["O", 0.5473, 0.3012, 0.6781], ["Pr", 0.2421, 0.4072, 0.9879], ["Hf", 0.5052, 0.9691, 0.2966], ["O", 0.4195, 0.0654, 0.9062], ["Pr", 0.8014, 0.4807, 0.9869], ["Hf", 0.926, 0.1011, 0.398], ["Hf", 0.7821, 0.9043, 0.8906], ["O", 0.0999, 0.0964, 0.3789], ["Hf", 0.435, 0.1899, 0.5589], ["Pr", 0.7018, 0.6514, 0.7131], ["O", 0.8278, 0.271, 0.3442], ["Hf", 0.1072, 0.4999, 0.2734], ["O", 0.1007, 0.5338, 0.9137], ["N", 0.1226, 0.2357, 0.8448], ["Hf", 0.0443, 0.5567, 0.7565], ["Pr", 0.9009, 0.4321, 0.4733], ["O", 0.7235, 0.4404, 0.5887], ["N", 0.4277, 0.6285, 0.1964], ["O", 0.9021, 0.26, 0.9952], ["N", 0.8733, 0.8366, 0.0272], ["Hf", 0.7753, 0.1742, 0.8947], ["Hf", 0.184, 0.6821, 0.5079], ["O", 0.6596, 0.0472, 0.8228], ["Pr", 0.5327, 0.6883, 0.0226], ["N", 0.2998, 0.7956, 0.5878], ["Hf", 0.063, 0.1307, 0.9703], ["O", 0.3873, 0.101, 0.4081], ["Hf", 0.2028, 0.3913, 0.5485], ["Hf", 0.0235, 0.2257, 0.693], ["O", 0.0319, 0.7814, 0.5761], ["Hf", 0.7791, 0.9234, 0.1597], ["Hf", 0.2716, 0.7337, 0.2506], ["Hf", 0.7232, 0.898, 0.562], ["N", 0.2496, 0.2324, 0.6265], ["O", 0.6145, 0.0984, 0.2493], ["N", 0.834, 0.8479, 0.7221], ["O", 0.6021, 0.2582, 0.4717], ["Hf", 0.5181, 0.422, 0.8255], ["O", 0.1285, 0.6335, 0.1656], ["N", 0.4067, 0.0519, 0.6703], ["Pr", 0.3325, 0.6776, 0.7573], ["N", 0.6038, 0.8823, 0.4197], ["N", 0.2001, 0.5615, 0.637], ["O", 0.3945, 0.0293, 0.1551], ["O", 0.6333, 0.8098, 0.88], ["Hf", 0.8909, 0.2569, 0.1756], ["O", 0.9541, 0.4243, 0.1984], ["O", 0.7316, 0.0508, 0.0275], ["O", 0.2511, 0.8297, 0.1053], ["O", 0.0091, 0.5949, 0.4043], ["Pr", 0.0711, 0.7548, 0.0086], ["O", 0.0539, 0.172, 0.1438], ["O", 0.1394, 0.9587, 0.9352], ["Pr", 0.2239, 0.9897, 0.5081], ["O", 0.3664, 0.8576, 0.3541], ["O", 0.5316, 0.6347, 0.4906], ["O", 0.4612, 0.2965, 0.2124], ["O", 0.3849, 0.3717, 0.4932], ["O", 0.6428, 0.3078, 0.9166]]}, "run_times": ["r²SCAN and HSE06 on the channel's crystal in our DFT code (4 atoms): 11 s on 16 vCPUs (Intel Xeon).", "melt, quench and vibrations of the glass with PET-MAD, 6 runs (99 atoms): 1,140 to 2,094 s each on 4 vCPUs (AMD EPYC).", "r²SCAN relaxation of the glass in our DFT code, 6 runs (99 atoms): 372 to 2,783 s each on 16 vCPUs (Intel Xeon).", "levels of the glass in our DFT code, once with HSE06 and twice with dielectric-dependent PBE0, 6 runs (99 atoms): 590 to 919 s each on 16 vCPUs (Intel Xeon).", "melt and quench of the insulator on the channel with PET-MAD, 10 runs (283 atoms): 913 to 1,667 s each on 16 vCPUs (AMD EPYC, Intel Xeon).", "r²SCAN relaxation of the stack in our DFT code, 10 runs (373 atoms): 559 to 2,962 s each on 16 vCPUs (Intel Xeon)."]}